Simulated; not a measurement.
{"material": "amorphous Al₀.₆Mg₀.₄O₀.₉₅N₀.₂₄ on 4H-SiC", "family": "amorphous insulators on GaN and silicon carbide", "design": {"channel": "4H-SiC", "host": "Al", "guest": "Mg", "share": 0.4, "nitrogen": 0.2}, "what": "one cell of amorphous Al₀.₆Mg₀.₄O₀.₉₅N₀.₂₄", "formula": "Al36Mg24N14O57", "method": "Quenched from the melt with the learned potential PET-MAD, which also gave the vibrations, and relaxed with its cell in r²SCAN (our DFT code). The gap with vibrations is from one snapshot, so its difference from the gap at rest is noisy. A gap is at Γ. It passes over one filled level for every 20 anions, and up to as many empty ones that are spread over fewer than ten atoms. The optical permittivity is from r²SCAN in VASP.", "check_against_measurements": {"summary": "Barriers for holes were compared with 18 photoemission values from three groups, mostly of simple oxides on GaN. A change of insulator within one group's values was 0.63 eV off, against 1.03 eV for predicting no change, but among the metal oxides alone it was hardly better than predicting no change. Barriers for electrons failed the same check (1.6 eV off, no better than no change), and oxynitrides, the interface's own dipole and the other properties are unchecked.", "properties": {"barrier for holes": {"bar": "missed, with an error in a change of 0.63 eV, where 0.5 was allowed and predicting no change gives 1.03", "least_change_taken_as_resolved": "0.65 eV"}}, "failed": {"barrier for electrons": "an error in a change of 1.63 eV, against a bar of 0.50 and 1.60 for predicting no change"}}, "known_limit": "Against 12 measured cases on GaN and SiC, ten of this method's conduction edges were within about 0.8 eV, as often high as low. MgO's was about 3 eV too low, and that of an oxide of Al and Ti 1.5 eV too high. So a change in the barrier for electrons between insulators was no better than predicting none.", "caveats": ["By our own rule, a cell is partly crystallised if its cations' strongest Bragg peak is over half a perfect crystal's. Glassy ones have 0.15 to 0.4 of it, and some lie between.", "The hybrid's gaps of these glasses can miss those of real films by about 2 eV either way. Silica's is 9.9 eV against a measured 8.9 (Afanas'ev and Stesmans, 2000), and MgO's barriers on GaN are 2.3 eV for holes and 0.1 for electrons, against a measured 1.2 and 2.8 (Supardan and colleagues, 2019)."], "quench_ps": 14.4, "partly_crystallised": false, "density_g_cm3": 2.818, "optical_permittivity_zz": 2.978, "gap_ev": {"r2scan": 3.413, "hse06": 4.343, "dielectric_dependent_pbe0": 5.813, "dielectric_dependent_pbe0_with_vibrations": 5.769}, "cations": {"Al": {"anions_around": 4.167, "median_bond_angstrom": 1.812}, "Mg": {"anions_around": 4.25, "median_bond_angstrom": 2.041}}, "largest_force_left_ev_angstrom": 0.034, "structure_from_learned_potential": {"lattice_angstrom": [[11.668, 0.0, 0.0], [0.0, 11.668, 0.0], [0.0, 0.0, 11.668]], "sites_fractional": [["Al", 0.2865, 0.654, 0.4686], ["Al", 0.8205, 0.703, 0.1191], ["Al", 0.5381, 0.0319, 0.3185], ["O", 0.4418, 0.7374, 0.0647], ["O", 0.9281, 0.2237, 0.3877], ["Al", 0.8997, 0.9742, 0.0971], ["Al", 0.748, 0.55, 0.9186], ["Al", 0.0802, 0.0796, 0.9568], ["Mg", 0.7372, 0.1896, 0.6971], ["O", 0.261, 0.8296, 0.7272], ["O", 0.8293, 0.6742, 0.9668], ["Al", 0.3352, 0.6883, 0.9705], ["O", 0.1488, 0.2283, 0.7427], ["N", 0.61, 0.0276, 0.1804], ["O", 0.9991, 0.4872, 0.6138], ["N", 0.6871, 0.8535, 0.5263], ["N", 0.1073, 0.2113, 0.0431], ["O", 0.978, 0.3713, 0.8265], ["Al", 0.5565, 0.6367, 0.0864], ["Mg", 0.56, 0.2467, 0.8931], ["Al", 0.283, 0.289, 0.7605], ["O", 0.4594, 0.3848, 0.9635], ["Mg", 0.0177, 0.3205, 0.6759], ["O", 0.7895, 0.9505, 0.9802], ["O", 0.3806, 0.9258, 0.9003], ["Al", 0.349, 0.4773, 0.9248], ["Mg", 0.7066, 0.1802, 0.1853], ["O", 0.0548, 0.1974, 0.5536], ["O", 0.0501, 0.8766, 0.3574], ["Mg", 0.0632, 0.8118, 0.0104], ["O", 0.0381, 0.9977, 0.6574], ["Mg", 0.8277, 0.4634, 0.5705], ["O", 0.4359, 0.1251, 0.2625], ["Al", 0.7211, 0.7208, 0.4488], ["Mg", 0.5333, 0.9197, 0.514], ["Mg", 0.9596, 0.529, 0.7789], ["Mg", 0.1415, 0.9921, 0.2602], ["Mg", 0.3479, 0.8933, 0.0755], ["O", 0.4723, 0.8991, 0.3607], ["O", 0.3332, 0.6852, 0.3163], ["Al", 0.719, 0.7753, 0.6613], ["Al", 0.5776, 0.5549, 0.5314], ["O", 0.8062, 0.0812, 0.588], ["O", 0.5955, 0.2809, 0.7264], ["Mg", 0.4633, 0.5825, 0.3189], ["Al", 0.2381, 0.2009, 0.1283], ["O", 0.8558, 0.4704, 0.4009], ["O", 0.4111, 0.2935, 0.4253], ["O", 0.6208, 0.618, 0.3889], ["Al", 0.7352, 0.0016, 0.4824], ["Al", 0.9808, 0.2203, 0.1335], ["Al", 0.8226, 0.0995, 0.9455], ["O", 0.2058, 0.0416, 0.8832], ["Al", 0.3424, 0.2284, 0.3078], ["Mg", 0.0995, 0.3397, 0.9265], ["Al", 0.2231, 0.8921, 0.8574], ["N", 0.265, 0.8199, 0.484], ["Al", 0.9062, 0.177, 0.5306], ["O", 0.344, 0.3122, 0.1726], ["O", 0.8295, 0.9872, 0.3691], ["Al", 0.1128, 0.5237, 0.5222], ["O", 0.4443, 0.9506, 0.6455], ["O", 0.2641, 0.0623, 0.5958], ["Al", 0.3369, 0.4009, 0.5013], ["N", 0.8686, 0.8434, 0.1704], ["O", 0.9549, 0.0939, 0.8804], ["Al", 0.1153, 0.5807, 0.0033], ["O", 0.0524, 0.9729, 0.0739], ["Al", 0.8517, 0.337, 0.3347], ["Al", 0.4987, 0.1165, 0.1075], ["O", 0.074, 0.6798, 0.1106], ["Al", 0.3643, 0.0786, 0.9111], ["Al", 0.1008, 0.7878, 0.474], ["O", 0.5413, 0.5418, 0.6914], ["O", 0.5717, 0.2537, 0.1082], ["O", 0.3794, 0.1768, 0.7912], ["Mg", 0.5937, 0.2686, 0.4374], ["O", 0.7193, 0.6372, 0.5795], ["N", 0.7658, 0.4842, 0.7749], ["O", 0.2599, 0.8787, 0.2228], ["O", 0.854, 0.7326, 0.3834], ["Al", 0.4813, 0.3746, 0.1144], ["O", 0.343, 0.3695, 0.6487], ["N", 0.1925, 0.1678, 0.2809], ["O", 0.0848, 0.6115, 0.8581], ["O", 0.2669, 0.5617, 0.0273], ["O", 0.6456, 0.4161, 0.541], ["O", 0.2475, 0.388, 0.8662], ["Mg", 0.7705, 0.8134, 0.8811], ["Al", 0.9887, 0.8726, 0.7136], ["O", 0.0453, 0.7698, 0.6134], ["N", 0.3861, 0.6129, 0.8425], ["Mg", 0.8256, 0.3427, 0.868], ["Mg", 0.6892, 0.4989, 0.2741], ["Mg", 0.1751, 0.7012, 0.2416], ["O", 0.0669, 0.8523, 0.8453], ["O", 0.1863, 0.3987, 0.4638], ["O", 0.5123, 0.0995, 0.9528], ["Mg", 0.4228, 0.1219, 0.6339], ["Mg", 0.6884, 0.8917, 0.1323], ["O", 0.6048, 0.5891, 0.947], ["O", 0.7978, 0.4358, 0.0073], ["O", 0.0423, 0.4574, 0.0394], ["O", 0.3342, 0.0924, 0.0676], ["O", 0.9287, 0.3459, 0.2007], ["Mg", 0.9443, 0.5996, 0.3415], ["N", 0.8594, 0.129, 0.1051], ["Mg", 0.1532, 0.6979, 0.7282], ["Mg", 0.4961, 0.8881, 0.7913], ["O", 0.7058, 0.3139, 0.3067], ["Al", 0.131, 0.1085, 0.6504], ["Al", 0.6393, 0.4209, 0.6995], ["O", 0.8533, 0.2933, 0.6174], ["N", 0.4131, 0.5448, 0.4891], ["Mg", 0.1027, 0.2534, 0.4043], ["O", 0.7407, 0.1978, 0.8708], ["N", 0.6199, 0.7723, 0.7857], ["Al", 0.542, 0.6388, 0.8154], ["O", 0.8458, 0.8235, 0.7326], ["Al", 0.909, 0.4612, 0.1027], ["Al", 0.3401, 0.8372, 0.3432], ["Al", 0.8995, 0.8658, 0.3241], ["N", 0.1117, 0.6368, 0.4062], ["N", 0.5951, 0.0858, 0.4589], ["Al", 0.2969, 0.913, 0.6085], ["N", 0.5348, 0.5093, 0.1797], ["O", 0.2224, 0.5953, 0.6069], ["O", 0.8532, 0.5718, 0.1921], ["O", 0.2324, 0.7982, 0.9818], ["O", 0.6697, 0.7245, 0.1351], ["Mg", 0.367, 0.5393, 0.6797]]}, "structure_after_r2scan": {"lattice_angstrom": [[11.533, -0.245, 0.007], [-0.245, 11.623, -0.246], [0.007, -0.246, 11.715]], "sites_fractional": [["Al", 0.286, 0.6564, 0.4719], ["Al", 0.8199, 0.7155, 0.1299], ["Al", 0.5409, 0.038, 0.3226], ["O", 0.4414, 0.7423, 0.0693], ["O", 0.9339, 0.2266, 0.3696], ["Al", 0.8977, 0.9796, 0.0965], ["Al", 0.7508, 0.5561, 0.9233], ["Al", 0.0781, 0.0713, 0.9517], ["Mg", 0.7436, 0.1913, 0.6924], ["O", 0.2759, 0.8253, 0.7298], ["O", 0.8333, 0.687, 0.9747], ["Al", 0.3341, 0.6899, 0.9735], ["O", 0.1471, 0.2248, 0.7284], ["N", 0.6127, 0.0373, 0.1843], ["O", 0.0001, 0.476, 0.6154], ["N", 0.6744, 0.8536, 0.5269], ["N", 0.1085, 0.2089, 0.0391], ["O", 0.9682, 0.3507, 0.816], ["Al", 0.5533, 0.6418, 0.0898], ["Mg", 0.5472, 0.2455, 0.8816], ["Al", 0.2846, 0.2858, 0.7564], ["O", 0.4588, 0.3846, 0.9619], ["Mg", 0.0073, 0.3033, 0.6616], ["O", 0.7839, 0.9488, 0.9842], ["O", 0.3821, 0.9244, 0.9074], ["Al", 0.3493, 0.476, 0.9255], ["Mg", 0.7112, 0.1903, 0.1802], ["O", 0.046, 0.1694, 0.5388], ["O", 0.0516, 0.8859, 0.3731], ["Mg", 0.0536, 0.7978, 0.9986], ["O", 0.1034, 0.9653, 0.6486], ["Mg", 0.8294, 0.4541, 0.5663], ["O", 0.4367, 0.1259, 0.2693], ["Al", 0.7187, 0.7214, 0.4515], ["Mg", 0.5184, 0.9185, 0.514], ["Mg", 0.9601, 0.5116, 0.7777], ["Mg", 0.1513, 0.9917, 0.2771], ["Mg", 0.3457, 0.8981, 0.0809], ["O", 0.4745, 0.9013, 0.3552], ["O", 0.3345, 0.6816, 0.3194], ["Al", 0.7122, 0.7844, 0.6623], ["Al", 0.579, 0.5553, 0.5363], ["O", 0.8135, 0.0688, 0.6071], ["O", 0.5928, 0.2727, 0.7162], ["Mg", 0.4639, 0.5811, 0.3232], ["Al", 0.2359, 0.1962, 0.1281], ["O", 0.8719, 0.4769, 0.4072], ["O", 0.4178, 0.3069, 0.4196], ["O", 0.6251, 0.6091, 0.39], ["Al", 0.7269, 0.0012, 0.5006], ["Al", 0.9842, 0.2308, 0.132], ["Al", 0.8229, 0.0948, 0.9379], ["O", 0.2086, 0.0385, 0.8824], ["Al", 0.3448, 0.2319, 0.3065], ["Mg", 0.094, 0.3265, 0.9147], ["Al", 0.2265, 0.8877, 0.8603], ["N", 0.2676, 0.8228, 0.4872], ["Al", 0.8966, 0.1503, 0.4994], ["O", 0.3446, 0.3101, 0.1721], ["O", 0.8473, 0.0114, 0.4036], ["Al", 0.1075, 0.5215, 0.5192], ["O", 0.44, 0.9586, 0.6503], ["O", 0.2831, 0.0809, 0.5807], ["Al", 0.3375, 0.4035, 0.5027], ["N", 0.8618, 0.8625, 0.1872], ["O", 0.9548, 0.0768, 0.8684], ["Al", 0.1146, 0.5736, 0.9995], ["O", 0.0453, 0.9638, 0.0579], ["Al", 0.8597, 0.3449, 0.3351], ["Al", 0.4994, 0.1222, 0.1144], ["O", 0.0681, 0.6727, 0.1084], ["Al", 0.3662, 0.0775, 0.9152], ["Al", 0.1017, 0.7881, 0.4775], ["O", 0.5415, 0.5358, 0.6966], ["O", 0.5723, 0.263, 0.1197], ["O", 0.3825, 0.1814, 0.7988], ["Mg", 0.5991, 0.2739, 0.4397], ["O", 0.7147, 0.6446, 0.5825], ["N", 0.7662, 0.4798, 0.7807], ["O", 0.2559, 0.8708, 0.2272], ["O", 0.8536, 0.7465, 0.3906], ["Al", 0.4795, 0.3769, 0.1127], ["O", 0.3443, 0.3693, 0.6477], ["N", 0.1937, 0.167, 0.2797], ["O", 0.0821, 0.6063, 0.8581], ["O", 0.2657, 0.561, 0.0292], ["O", 0.647, 0.4181, 0.5432], ["O", 0.2443, 0.3853, 0.863], ["Mg", 0.7664, 0.8155, 0.8797], ["Al", 0.9952, 0.8699, 0.7092], ["O", 0.0374, 0.7569, 0.6107], ["N", 0.3868, 0.6123, 0.8465], ["Mg", 0.8184, 0.3425, 0.8795], ["Mg", 0.6853, 0.4969, 0.2647], ["Mg", 0.1789, 0.692, 0.2366], ["O", 0.0714, 0.8411, 0.8363], ["O", 0.1851, 0.397, 0.464], ["O", 0.5118, 0.1088, 0.9608], ["Mg", 0.446, 0.1308, 0.6383], ["Mg", 0.6817, 0.8983, 0.1312], ["O", 0.6076, 0.5963, 0.9493], ["O", 0.7937, 0.4458, 0.0131], ["O", 0.0357, 0.4491, 0.0277], ["O", 0.332, 0.0864, 0.073], ["O", 0.9309, 0.3586, 0.1986], ["Mg", 0.9428, 0.6125, 0.3468], ["N", 0.8621, 0.1359, 0.0961], ["Mg", 0.1472, 0.6975, 0.729], ["Mg", 0.4646, 0.8632, 0.7781], ["O", 0.7106, 0.322, 0.3084], ["Al", 0.1429, 0.1076, 0.6299], ["Al", 0.6369, 0.4181, 0.6993], ["O", 0.8468, 0.282, 0.5834], ["N", 0.4139, 0.5521, 0.4958], ["Mg", 0.103, 0.2499, 0.4019], ["O", 0.7407, 0.192, 0.8661], ["N", 0.6127, 0.7754, 0.7846], ["Al", 0.5442, 0.6374, 0.8192], ["O", 0.8448, 0.8359, 0.7307], ["Al", 0.9104, 0.4725, 0.1058], ["Al", 0.34, 0.8347, 0.3444], ["Al", 0.9005, 0.8831, 0.3388], ["N", 0.1131, 0.6358, 0.4058], ["N", 0.5969, 0.0905, 0.4686], ["Al", 0.2819, 0.9262, 0.6145], ["N", 0.5308, 0.5154, 0.1774], ["O", 0.2193, 0.5967, 0.6064], ["O", 0.8508, 0.5826, 0.1972], ["O", 0.2283, 0.7942, 0.9819], ["O", 0.6686, 0.7309, 0.1423], ["Mg", 0.3631, 0.5425, 0.6824]]}, "run_times": ["r²SCAN and HSE06 on the channel's crystal in our DFT code (8 atoms): 8 s on 16 vCPUs (Intel Xeon).", "melt, quench and vibrations of the glass with PET-MAD, 6 runs (131 atoms): 2,327 to 3,266 s each on 4 vCPUs (AMD EPYC).", "r²SCAN relaxation of the glass in our DFT code, 6 runs (131 atoms): 96 to 586 s each on 16 vCPUs (AMD EPYC, Intel Xeon).", "levels of the glass in our DFT code, once with HSE06 and twice with dielectric-dependent PBE0, 6 runs (131 atoms): 287 to 531 s each on 16 vCPUs (AMD EPYC, Intel Xeon).", "melt and quench of the insulator on the channel with PET-MAD, 10 runs (299 atoms): 925 to 2,479 s each on 16 vCPUs (AMD EPYC, Intel Xeon).", "r²SCAN relaxation of the stack in our DFT code, 10 runs (395 atoms): 155 to 489 s each on 16 vCPUs (AMD EPYC, Intel Xeon)."]}